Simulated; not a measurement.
{"formula": "Ba2AgIrO6", "space_group": "Fm-3m", "property": "plasma frequency and Fermi velocity", "method": {"name": "r²SCAN", "program": "The DFT code and BoltzTraP2 26.3.1", "known_error": "In our tests on 28 metals, its plasma frequencies missed the measured ones by 13% in the median and were mostly too high, most of all in the magnets Fe and FeSn, at 1.7 and 2.6 times the measured."}, "notes": ["BoltzTraP2 interpolated the bands from 145 irreducible k-points. The sums over the Fermi surface are at 300 K, without spin–orbit coupling. The plasma frequency is Drude's, unscreened. All electrons are taken to have one mean free path λ, which isn't calculated. Correlations that make electrons heavier are left out.", "These are the figures of the magnetic order that is given, and can change much with that order.", "The remaining notes are on the crystal's structure and ground state.", "Without a U, r²SCAN can turn an insulating oxide or halide with moments into a metal.", "The magnetic orders were compared without spin–orbit coupling, which is strong on Ir, and can change which is lowest.", "r²SCAN can give a metal moments that are too large, or that the real one lacks, and can choose the wrong order."], "caution": "The crystal's structure or ground state is in some doubt; see the notes after the results.", "values": {"plasma_frequency_eV": 2.85, "rms_fermi_velocity_1e5_m_per_s": 2.7, "resistivity_times_mean_free_path_1e-16_ohm_m2": 24.9, "spin_polarisation_of_current_percent": -84}, "structure": {"cell": {"a": 8.321}, "sites": [["Ag", "4a", 0, 0, 0], ["Ba", "8c", 0.25, 0.25, 0.25], ["Ir", "4b", 0.5, 0.5, 0.5], ["O", "24e", 0.2685, 0, 0]], "relaxed_in": "r²SCAN", "starting_structure": "a calculated one from the Alexandria database"}, "ground_state": {"method": "r²SCAN", "program": "dft", "energy_above_hull_meV_per_atom": 40, "magnetic_order": "ferromagnetic", "kind_of_order_is_decided_in_this_method": false}, "notes_on_the_results": {"notes": ["The mean plasma frequency is 0.80 eV for the majority spin and 2.73 eV for the minority spin, which add in squares. In these sums the two spins have 0.48 and 0.13 states per eV and atom, with root-mean-square velocities of 0.85 and 5.61 × 10⁵ m/s. With one relaxation time, the current's spin polarisation is 84%, in favour of the minority spin.", "The remaining notes are on the crystal's structure and ground state.", "The magnetic order is undecided, since the lowest states are too close to rank with confidence.", "Spin–orbit coupling takes the ground state's density of states at the Fermi level from 0.56 to 0.30 per eV per atom. So large a change may come from a sharp peak, and is then unreliable."]}, "run_times": {"this_property": ["r²SCAN single point with band energies, 5 runs (10 atoms, 864 k-points, spin-polarised): from 10 s (bands at 56 k-points) to 35 s (bands at 320 k-points) on 16 vCPUs, summing to 88 s.", "BoltzTraP2, band interpolation and Boltzmann transport, 3 runs (10 atoms, 7 bands): from 7 s (56 irreducible k-points) to 8 s (29 irreducible k-points) on 4 vCPUs (AMD EPYC), summing to 22 s.", "Together these used 25 vCPU-minutes."]}}